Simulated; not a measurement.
{"formula": "Cr3Ir7", "space_group": "C2/m", "property": "relaxed structure and formation energy", "method": {"name": "r²SCAN", "program": "dft", "known_error": "On magnetic metals in our tests, it missed measured formation enthalpies by 0.08 eV per atom and volumes by 2% on average. Its competing phases and elements may have used one too. Put on one zero, their energies agreed within 0.13 meV per atom in nine of ten, but about one magnetic run in fifty ended in another state."}, "notes": ["A learned potential took the relaxation's first steps, and DFT finished it. No distortion of lower symmetry was looked for, except any that an order of spins or orbitals brings, so the crystal may be unstable against one.", "The values with spin–orbit coupling rest on a further run, with no atom moved and the spins started along c. All the others leave it out.", "The hull is built from a list of measured and predicted phases of these elements, in the same method. Most of those were relaxed by a learned potential and then loosely by DFT, which in a few left the potential's cell as it was.", "In our tests the cohesive energies of 22 transition metals missed by 0.4 eV per atom on average, and a compound carries its elements' errors in proportion.", "The states at the Fermi level are averaged over about 0.1 eV.", "A label such as Cr1 counts that element's sites, in the structure's order.", "The formation energy is relative to antiferromagnetic bcc Cr and fcc Ir.", "Our list of phases has no other structure of this formula, so none was compared.", "r²SCAN puts the magnetic metals Cr, Fe and Co too low in energy beside many of their compounds, so one that has been made can seem unstable, most of all where that element is among its competing phases. In our tests, the formation energies of CoSb, Co₂P, Zr₂Co, HfCo₂, FeGe, FeSi and Cr₃Si lay about 0.1 to 0.2 eV per atom above measured ones, but those of Pt's alloys with Cr or Fe (CrPt₃, FePt, FePt₃ and Fe₃Pt) lay about as far below.", "r²SCAN can give a metal moments that are too large, or that the real one lacks, and can choose the wrong order."], "values": {"formation_energy_eV_per_atom": -0.24, "energy_above_hull_meV_per_atom": 9, "cohesive_energy_eV_per_atom": 6.27, "band_gap_eV": 0.0, "states_at_fermi_level_per_eV_per_atom": 0.64, "unenhanced_sommerfeld_coefficient_mJ_per_K2_per_mol_of_atoms": 1.52, "density_g_per_cm3": 18.07, "volume_Å3_per_atom": 13.8, "magnetic_order": "antiferromagnetic", "kind_of_order_is_decided_in_this_method": true, "net_moment_μB_per_formula_unit": 0.0, "formation_energy_with_spin_orbit_eV_per_atom": -0.243, "band_gap_with_spin_orbit_eV": 0.0, "states_at_fermi_level_with_spin_orbit_per_eV_per_atom": 0.65, "dimensions_of_bonding": 3, "is_polar": false, "nearest_neighbours_Å": {"Cr–Ir": 2.64, "Ir–Ir": 2.68}, "neighbours": {"Cr1": "12 Ir (2 at 2.69, 8 at 2.70 and 2 at 2.71 Å) [cuboctahedron]", "Cr2": "10 Ir at 2.64 to 2.73 Å and 2 Cr at 2.78 Å [cuboctahedron]", "Ir1": "4 Cr (2 at 2.64 and 2 at 2.69 Å) and 8 Ir (4 at 2.69 and 4 at 2.71 Å) [cuboctahedron]", "Ir2": "7 Ir at 2.68 to 2.71 Å and 5 Cr (2 at 2.68, 2 at 2.69 and 1 at 2.71 Å) [cuboctahedron]", "Ir3": "5 Cr (2 at 2.66, 2 at 2.70 and 1 at 2.73 Å) and 7 Ir (4 at 2.69 and 3 at 2.71 Å) [cuboctahedron]", "Ir4": "4 Cr (2 at 2.67 and 2 at 2.70 Å) and 8 Ir (1 at 2.68, 4 at 2.69 and 3 at 2.71 Å) [cuboctahedron]"}, "lowest_mixture_of_other_formulas": [{"formula": "CrIr3", "space_group": "Pm-3m", "share_of_atoms": 0.8, "formation_energy_eV_per_atom": -0.249, "structure_is_from": "the Materials Project"}, {"formula": "CrIr", "space_group": "Pmma", "share_of_atoms": 0.2, "formation_energy_eV_per_atom": -0.249, "structure_is_by_analogy": true}], "energy_above_that_mixture_meV_per_atom": 9}, "structure": {"cell": {"a": 13.75, "b": 3.814, "c": 5.376, "beta": 101.77}, "sites": [["Cr", "2a", 0, 0, 0], ["Cr", "4i", 0.196, 0, 0.6021], ["Ir", "2c", 0, 0, 0.5], ["Ir", "4i", 0.2015, 0, 0.1051], ["Ir", "4i", 0.3986, 0, 0.6985], ["Ir", "4i", 0.4002, 0, 0.1991]], "relaxed_in": "r²SCAN", "before_relaxation": {"source": "a calculated one from the Alexandria database", "space_group": "C2/m", "cell": {"a": 13.807, "b": 3.817, "c": 5.386, "beta": 102.03}, "sites": [["Cr", "2a", 0, 0, 0], ["Cr", "4i", 0.1969, 0, 0.6059], ["Ir", "2c", 0, 0, 0.5], ["Ir", "4i", 0.2022, 0, 0.1102], ["Ir", "4i", 0.3971, 0, 0.6944], ["Ir", "4i", 0.3998, 0, 0.1988]]}}, "notes_on_the_results": {"notes": ["The relaxed crystal is itself among the listed phases, one from Alexandria."]}, "run_times": {"relaxation_and_ground_state": ["The learned potential PET-OMat, first guess at the structure, which DFT may not use (10 atoms): 12 s on 4 vCPUs (AMD EPYC).", "r²SCAN single point, 2 runs (10 atoms): 14 s (72 k-points, spin-polarised) and 16 s (360 k-points, light settings) on 4 vCPUs (AMD EPYC).", "r²SCAN single point, 16 runs (spin-polarised): from 10 s (10 atoms, 360 k-points, light settings) to 38 s (20 atoms, 192 k-points, light settings) on 16 vCPUs (AMD EPYC), summing to 5.7 min.", "r²SCAN relaxation, 5 runs (spin-polarised): from 16 s (10 atoms, 280 k-points, 6 steps) to 48 s (20 atoms, 144 k-points, 6 steps) on 16 vCPUs (AMD EPYC), summing to 2.7 min.", "r²SCAN single point (10 atoms, 360 k-points, spin-polarised, light settings): 26 s on 16 vCPUs (AMD EPYC).", "r²SCAN single point with band energies (20 atoms, 336 k-points, bands at 255 k-points, spin-polarised): 90 s on 16 vCPUs (AMD EPYC).", "r²SCAN single point with density of states (20 atoms, 80 k-points, 640-point k-mesh for the density of states, spin-polarised): 40 s on 16 vCPUs (AMD EPYC).", "r²SCAN+SOC single point with density of states (20 atoms, 80 k-points, 640-point k-mesh for the density of states): 21 min on 16 vCPUs (AMD EPYC).", "Together these used 8.7 vCPU-hours."]}}